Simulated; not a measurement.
{"formula": "CaFe4Sn6", "space_group": "Fmm2", "property": "magnetic ground state among collinear orders", "method": {"name": "r²SCAN", "program": "dft", "known_error": "On metals of V to Ni other than oxides and halides in our tests, it told rightly whether a magnet has a net moment or is an antiferromagnet in 82 of 96, made strong magnets' net moments 14% too large on average, and gave moments to 13 of 22 that have no magnetic order. Its competing phases and elements may have used any of our builds. Put on one zero, their energies agreed within 0.13 meV per atom in nine of ten, but about one magnetic run in fifty ended in another state."}, "notes": ["The moments are spins alone, and a site's is that within a sphere whose radius is about 0.4 of its atom's shortest bond.", "A label such as Fe2 counts that element's sites, in the structure's order.", "The values with spin–orbit coupling rest on a further run, with no atom moved and the spins started along c. All the others leave it out.", "r²SCAN puts the magnetic metals Cr, Fe and Co too low in energy beside many of their compounds, so one that has been made can seem unstable, most of all where that element is among its competing phases. r²SCAN puts grey tin, the reference for Sn, about 0.1 eV per atom too far below white tin, the metal (against the real difference in Mehl et al., arXiv:2010.07168). So a metal's formation energy can be about 0.1 eV too high for each Sn atom, as our fit to measured intermetallics also finds, with a wide scatter. That changes its energy above the hull only where elemental Sn is a competing phase.", "Plain r²SCAN's moments in the antiferromagnetic metals that we tested were about right where the measured ones are large, but 1 to 2 μB too high where those are about 2 μB or less. Plain r²SCAN also gives moments, small or large, to many metals that have no magnetic order."], "caution": "Some of these results are doubtful; see the notes after them.", "structure": {"cell": {"a": 9.508, "b": 9.858, "c": 9.585}, "sites": [["Ca", "4a", 0, 0, 0], ["Fe", "8c", 0, 0.1545, 0.4429], ["Fe", "8d", 0.1482, 0, 0.5821], ["Sn", "8b", 0.25, 0.25, 0.0093], ["Sn", "8c", 0, 0.1954, 0.7233], ["Sn", "8d", 0.1821, 0, 0.2967]], "relaxed_in": "r²SCAN", "starting_structure": "a calculated one from the Alexandria database"}, "values": {"magnetic_order": "antiferromagnetic", "kind_of_order_is_decided_in_this_method": false, "net_moment_μB_per_formula_unit": 0.0, "site_moments_μB": {"Fe2": [2.49, -2.49], "Fe1": [2.29, -2.29], "Sn3": [0.06, -0.06], "Sn2": [0.04, -0.04]}, "with_spin_orbit": {"sizes_of_spin_moments_μB": {"Fe": {"from": 2.29, "to": 2.49}}}, "without_it_on_the_same_k_points": {"sizes_of_spin_moments_μB": {"Fe": {"from": 2.3, "to": 2.49}}}, "list_of_orders": [{"order": "parallel spins", "energy_meV_per_magnetic_atom": 0}, {"order": "the ground state's order (spins opposed in none of the Fe1–Fe2 pairs at 2.41 Å, all at 5.07 Å, half at 5.12 Å and all of the Fe1–Fe1 pairs at 5.15 Å)", "energy_meV_per_magnetic_atom": 14.5}, {"order": "spins opposed in none of the Fe1–Fe2 pairs at 2.41 Å, half at 5.07 Å, half at 5.12 Å and half of the Fe1–Fe1 pairs at 5.15 Å", "energy_meV_per_magnetic_atom": 24}, {"order": "spins opposed in all of the Fe1–Fe2 pairs at 2.41 Å, all at 5.07 Å, none at 5.12 Å and half of the Fe1–Fe1 pairs at 5.15 Å", "energy_meV_per_magnetic_atom": 278}]}, "ground_state": {"method": "r²SCAN", "program": "dft", "energy_above_hull_meV_per_atom": 156}, "notes_on_the_results": {"notes": ["By their coarse meshes of k-points, the list's energies can be several meV off.", "The crystal's relaxation began in space group Cm with 11 atoms in the primitive cell, and ended within 0.03 Å of the higher symmetry of space group Fmm2.", "The magnetic order is undecided, since the lowest states are too close to rank with confidence. One of them has a net moment of 9.3 μB per formula unit, and the values are for another. Spins are parallel out to 3.05 Å, and opposed in all of the Fe1–Fe2 pairs at 4.96 Å and in half at 5.05 Å. The spins form (1 0 −1) layers 1.4 to 2.0 Å apart, two up and two down.", "This is the lowest state found from 14 collinear starts. The list's distances and energies, per Fe, are from rougher runs with fewer k-points, on the structure relaxed from parallel spins. With the two compared states relaxed and with the full k-points, this state lies 2.7 meV per Fe below parallel spins. The list leaves out further states, from +36 up.", "This order ends lower than in the list, after a relaxation that strains the crystal by up to 2.8% and shifts atoms by up to 0.08 Å."]}}